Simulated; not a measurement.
{"formula": "Ca6P3F", "space_group": "Cmc2_1", "property": "Bader charges", "method": {"name": "r²SCAN+rVV10, with Bader's analysis of the density", "program": "our DFT code", "known_error": "In our tests on over 100 crystals, our DFT code's and VASP's mean charges of an element differed by 0.01 e in the median, and by about 0.3 e at most, in perchlorates, where our DFT code's match a calculation with all the electrons."}, "notes": ["Sites are numbered by element in the order of the structure's list, and are given only where an element's atoms differ by 0.05 e or more.", "A Bader charge is not an oxidation state: in a salt it's usually smaller, and in an alloy it also counts how the atoms share the space.", "Our own script averages the atoms' charges, and gives any maximum of the density on a bond between two like atoms of a non-metal or metalloid to those atoms.", "Electrons between the atoms, as in an electride, count as an atom's unless the density has a maximum there.", "The remaining notes are on the crystal's structure and ground state.", "r²SCAN+rVV10 can give a metal moments that are too large, or that the real one lacks, and can choose the wrong order."], "caution": "The crystal's structure or ground state is in some doubt; see the notes after the results.", "structure": {"cell": {"a": 11.148, "b": 13.777, "c": 6.712}, "sites": [["Ca", "4a", 0, 0.04, 0], ["Ca", "4a", 0, 0.2235, 0.4961], ["Ca", "8b", 0.1592, 0.2684, 0.0095], ["Ca", "8b", 0.1616, 0.4761, 0.5143], ["P", "4a", 0, 0.3895, 0.2281], ["P", "8b", 0.1762, 0.1062, 0.2953], ["F", "4a", 0, 0.1894, 0.8452]], "relaxed_in": "r²SCAN+rVV10", "starting_structure": "a calculated one from the Alexandria database"}, "values": {"mean_charges_e": {"Ca": 1.35, "P": -2.38, "F": -0.95}, "charges_of_unlike_sites_e": {"Ca1": 1.43, "Ca2": 1.33, "Ca3": 1.32, "Ca4": 1.34, "P1": -2.47, "P2": -2.33}, "mean_basin_volumes_Å3": {"Ca": 16.7, "P": 46.9, "F": 17.2}}, "ground_state": {"method": "r²SCAN+rVV10", "program": "our DFT code", "energy_above_hull_meV_per_atom": 115, "magnetic_order": "ferromagnetic", "kind_of_order_is_decided_in_this_method": false}, "notes_on_the_results": {"notes": ["The remaining notes are on the crystal's structure and ground state.", "The magnetic order is undecided, since a rougher run with opposed spins, which are slight within the atomic spheres, ended near or below parallel spins and wasn't followed up."]}, "run_times": {"this_property": ["Our DFT code, r²SCAN+rVV10 single point with Bader charges (20 atoms, 192 k-points, spin-polarised): 3.2 min on 16 vCPUs (Intel Xeon)."]}}